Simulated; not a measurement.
{"material": "amorphous SiO₂/largely crystalline HfO₂ with an oxide layer of 75% Ti and 25% Ta", "family": "dipole layers between amorphous silica and largely crystalline hafnia", "design": {"dopant": "Ti", "codopant": "Ta", "share": 25}, "added_cations_1e14_per_cm2": {"Ta": 1.81, "Ti": 5.44}, "method": "Learned potentials made this structure. NEP89 quenched the two films, and PET-MAD relaxed them, and then, with every mass set to 25 u, melted the middle of the stack at 5000 K, held it at 3200 K for 4.5 ps, cooled it to 1400 K in 9 ps and then to 100 K, and relaxed it. r²SCAN at 500 eV (PAW, Γ point, dipole correction) then relaxed it for up to 12 steps, towards 0.12 eV/Å. Atoms tagged 0 stayed where the potentials put them, and those tagged 2 moved as one body. The undoped stacks' and crystalline oxides' values were calculated beforehand in the DFT code, with the same PAW files. A threshold shift is the vacuum step of a blank, which is the same stack with a layer of HfO₂, less this stack's.", "check_against_measurements": "This method missed its check: for six elements, differences between mean shifts were 0.32 V off, where 0.25 was allowed and predicting no change gives 0.44. That supports a large change's direction, and not its size. The other quantities are unchecked. Measured with Ti alone, in other stacks: about +0.25 V for 1 nm of its oxide (Maeng et al., Applied Physics Letters 96, 082905, 2010).", "limits": "There is no silicon channel, gate metal or fixed charge, and the layer was put at the interface by hand. The potentials have no explicit long-range electrostatics. PET-MAD's energies favour large dipoles more than r²SCAN's do, so it probably exaggerates differences between layers. The slab's free faces can set its gap. The melt's height is fixed by an assumed volume for each oxide, which the added thickness mostly repeats.", "note": "This is one small glass. Its step scatters from glass to glass by 0.6 to 1.2 V, depending on the layer, so only the mean of many is a prediction. A state's shares are as the DFT code divides it among the atoms, and another division would give other shares.", "zero_of_the_shifts": "The blank only adds HfO₂ to HfO₂, which should shift nothing, yet its vacuum step lies 0.26 ± 0.05 V from that of the stack with no layer, for an unknown cause. So the zero of these shifts is unsure by about that much, and those from the blank were mostly more negative than the measured ones.", "threshold_shift_of_all_cells_V": {"mean": -0.002, "standard_error": 0.066, "cells": 128, "mean_from_the_stack_with_no_layer": 0.263}, "r2SCAN": {"vacuum_step_hafnia_less_silica_eV": -1.347, "slab_gap_eV": 3.373, "highest_filled_state_shares": {"Si": 0.0, "O": 0.95, "Hf": 0.04, "Ti": 0.0, "Ta": 0.0}, "lowest_empty_state_shares": {"Si": 0.01, "O": 0.19, "Hf": 0.01, "Ti": 0.78, "Ta": 0.0}, "threshold_shift_V": -0.795, "largest_force_left_eV_per_angstrom": 0.07, "dopants": {"Ta": {"effective_coordination_number": 5.83, "oxygen_bond_angstrom": 1.993, "share_of_its_oxygens_on_Si": 0.08, "share_of_its_oxygens_on_Hf": 0.75}, "Ti": {"effective_coordination_number": 4.13, "oxygen_bond_angstrom": 1.858, "share_of_its_oxygens_on_Si": 0.3, "share_of_its_oxygens_on_Hf": 0.4}}, "Si_O_Si_bridges": 44, "oxygens_on_one_Si": 8, "O_O_bonds": 0}, "structure_from_the_learned_potentials": {"cell_angstrom": [10.5, 10.5, 29.0], "elements": "Si Si O O O Si O Si Si O O Si O O Si O O O O O O Si O O Si Si Si Si O O O Si O O O O Si O Si O O O O O Si O O O Si O O Si O Si O O Si O O O Si O Si O O O O O Si O Si O Hf O Hf O O O O O O O O O Hf Hf Hf Hf O O O O O O O Hf Hf Hf O O O O O Hf Hf O O O O Hf O Hf O O O Hf O Hf Hf O Hf O O Hf O O O O Hf Hf Hf O Hf O O O O O Hf O Hf O O O Ti O O Ti O O O O O O Ti O O Ti O Ti O O O Ta O Ta Ti O O", "tags": "1101001110111000010010110100001001100010000000110111110001011111001110111111111111212121212221121122212222212222121221221212122121211121211112221111111111111111111111111", "positions_angstrom": [[8.605, 5.634, 14.341], [5.77, 7.559, 9.456], [6.332, 1.3, 5.118], [3.408, 4.571, 11.774], [5.314, 8.679, 8.325], [4.929, 1.329, 5.971], [4.511, 2.161, 11.545], [7.706, 3.956, 10.476], [2.226, 10.046, 13.746], [9.841, 3.925, 6.845], [6.099, 4.173, 10.808], [8.944, 1.224, 11.537], [1.104, 3.429, 11.348], [1.359, 10.039, 5.364], [8.41, 9.022, 7.312], [3.289, 8.158, 5.544], [5.456, 6.79, 6.341], [2.467, 8.438, 13.633], [3.045, 9.826, 7.557], [9.927, 9.384, 6.883], [4.504, 6.644, 9.933], [8.284, 3.799, 7.306], [2.367, 1.505, 10.11], [0.597, 3.196, 14.32], [10.483, 0.13, 6.009], [9.645, 6.304, 11.716], [7.74, 1.018, 5.892], [6.879, 6.454, 7.035], [4.402, 2.863, 6.051], [0.426, 1.409, 6.879], [10.345, 1.18, 10.727], [3.821, 6.833, 6.324], [3.861, 0.31, 5.281], [5.479, 4.052, 13.324], [8.684, 5.117, 11.111], [8.003, 7.577, 6.707], [0.567, 2.962, 7.271], [3.082, 6.84, 7.802], [0.954, 2.24, 10.259], [7.867, 2.301, 6.878], [8.279, 9.181, 8.904], [9.19, 0.723, 5.138], [6.716, 6.516, 8.655], [3.444, 5.372, 5.697], [4.472, 10.071, 8.33], [1.948, 3.514, 6.696], [9.234, 1.575, 13.096], [4.313, 10.458, 9.942], [2.856, 9.693, 5.927], [1.341, 6.043, 15.012], [8.026, 2.44, 10.991], [3.472, 5.82, 8.966], [6.642, 8.221, 10.66], [9.52, 2.804, 14.156], [8.104, 3.951, 8.898], [0.556, 2.949, 8.889], [3.469, 4.04, 6.647], [0.751, 5.914, 11.743], [7.447, 10.14, 6.674], [5.766, 0.346, 15.34], [4.878, 3.737, 11.857], [2.901, 0.214, 12.376], [1.871, 4.848, 11.204], [2.043, 4.062, 16.561], [3.98, 4.497, 8.152], [5.157, 0.792, 7.505], [2.128, 5.388, 9.713], [8.308, 10.226, 11.337], [3.554, 0.93, 11.043], [7.414, 4.981, 6.61], [8.172, 8.831, 10.491], [9.276, 7.704, 10.927], [7.683, 6.478, 19.777], [10.098, 8.068, 15.71], [7.53, 1.267, 19.774], [4.099, 4.622, 18.437], [9.33, 0.12, 19.778], [2.474, 7.919, 16.523], [7.316, 10.453, 18.149], [4.295, 7.728, 18.469], [5.953, 5.354, 19.865], [7.883, 2.484, 18.103], [2.36, 9.563, 23.874], [5.976, 7.868, 20.247], [2.358, 2.879, 22.348], [2.213, 3.806, 18.525], [5.857, 8.128, 22.354], [9.386, 9.225, 18.319], [4.108, 6.724, 21.868], [5.829, 2.564, 19.937], [9.36, 9.559, 23.879], [7.608, 9.246, 22.061], [2.357, 1.503, 23.821], [9.431, 7.903, 20.213], [3.557, 2.672, 15.042], [4.11, 0.213, 23.446], [2.437, 8.943, 18.35], [9.385, 3.872, 18.678], [2.358, 6.753, 23.824], [0.608, 9.246, 22.058], [0.611, 6.725, 21.867], [7.659, 7.977, 18.41], [0.608, 3.996, 22.056], [5.858, 2.88, 22.348], [7.609, 0.212, 23.447], [2.356, 4.311, 23.875], [7.607, 6.726, 21.868], [2.245, 5.309, 19.954], [4.107, 1.475, 21.864], [7.609, 5.463, 23.447], [0.611, 1.474, 21.863], [9.359, 2.878, 22.348], [9.396, 5.305, 20.139], [5.86, 4.307, 23.877], [5.755, 10.463, 19.983], [4.108, 5.463, 23.449], [7.61, 1.474, 21.864], [7.452, 1.184, 16.453], [0.609, 5.462, 23.446], [9.359, 6.75, 23.821], [0.708, 1.078, 19.731], [4.109, 3.997, 22.06], [0.778, 10.162, 18.208], [9.359, 8.129, 22.352], [4.215, 10.194, 17.95], [4.112, 9.249, 22.057], [9.358, 1.498, 23.817], [7.78, 5.064, 18.21], [2.36, 8.129, 22.351], [4.063, 1.171, 19.637], [0.609, 0.213, 23.444], [0.376, 7.692, 18.102], [4.121, 6.228, 19.798], [9.21, 2.621, 20.272], [5.858, 9.557, 23.882], [4.873, 7.564, 14.608], [9.359, 4.309, 23.875], [2.425, 2.542, 20.203], [6.031, 3.992, 18.135], [9.33, 5.584, 15.816], [0.548, 6.519, 19.781], [5.86, 1.497, 23.816], [7.609, 3.997, 22.058], [5.856, 6.748, 23.823], [2.965, 7.265, 14.908], [6.104, 8.639, 16.685], [0.436, 5.189, 18.082], [0.293, 6.49, 16.404], [2.491, 10.486, 19.939], [2.257, 7.841, 20.079], [8.7, 4.135, 13.714], [5.763, 4.721, 16.267], [3.278, 2.004, 17.822], [3.02, 0.073, 15.102], [6.116, 8.93, 14.999], [8.732, 2.29, 15.478], [7.835, 9.246, 14.373], [2.163, 4.094, 14.892], [3.557, 5.437, 14.532], [5.462, 5.359, 14.659], [9.144, 10.346, 16.489], [7.106, 6.198, 14.41], [0.616, 10.206, 13.99], [4.091, 1.327, 16.144], [5.696, 2.184, 16.988], [5.859, 8.984, 18.621], [9.599, 9.529, 14.892], [0.499, 2.567, 18.404], [9.348, 6.612, 13.275]]}, "structure_after_r2SCAN": {"cell_angstrom": [10.5, 10.5, 29.0], "elements": "Si Si O O O Si O Si Si O O Si O O Si O O O O O O Si O O Si Si Si Si O O O Si O O O O Si O Si O O O O O Si O O O Si O O Si O Si O O Si O O O Si O Si O O O O O Si O Si O Hf O Hf O O O O O O O O O Hf Hf Hf Hf O O O O O O O Hf Hf Hf O O O O O Hf Hf O O O O Hf O Hf O O O Hf O Hf Hf O Hf O O Hf O O O O Hf Hf Hf O Hf O O O O O Hf O Hf O O O Ti O O Ti O O O O O O Ti O O Ti O Ti O O O Ta O Ta Ti O O", "tags": "1101001110111000010010110100001001100010000000110111110001011111001110111111111111212121212221121122212222212222121221221212122121211121211112221111111111111111111111111", "positions_angstrom": [[8.508, 5.508, 14.278], [5.737, 7.539, 9.441], [6.332, 1.3, 5.118], [3.362, 4.526, 11.681], [5.314, 8.679, 8.325], [4.929, 1.329, 5.971], [4.355, 2.074, 11.524], [7.602, 3.903, 10.437], [2.146, 9.629, 13.534], [9.841, 3.925, 6.845], [5.974, 4.08, 10.664], [8.822, 1.169, 11.486], [1.103, 3.345, 11.337], [1.359, 10.039, 5.364], [8.41, 9.022, 7.312], [3.289, 8.158, 5.544], [5.456, 6.79, 6.341], [2.361, 8.026, 13.336], [3.045, 9.826, 7.557], [9.927, 9.384, 6.883], [4.478, 6.628, 9.933], [8.284, 3.799, 7.306], [2.245, 1.34, 10.099], [0.452, 2.896, 14.268], [10.483, 0.13, 6.009], [9.547, 6.232, 11.673], [7.74, 1.018, 5.892], [6.879, 6.454, 7.035], [4.402, 2.863, 6.051], [0.426, 1.409, 6.879], [10.216, 1.169, 10.671], [3.821, 6.833, 6.324], [3.861, 0.31, 5.281], [5.487, 3.899, 13.176], [8.52, 5.079, 11.127], [8.003, 7.577, 6.707], [0.567, 2.962, 7.271], [3.082, 6.84, 7.802], [0.887, 2.17, 10.24], [7.867, 2.301, 6.878], [8.279, 9.181, 8.904], [9.19, 0.723, 5.138], [6.716, 6.516, 8.655], [3.444, 5.372, 5.697], [4.472, 10.071, 8.33], [1.948, 3.514, 6.696], [9.076, 1.439, 13.053], [4.304, 10.419, 9.925], [2.856, 9.693, 5.927], [1.202, 5.628, 14.713], [7.9, 2.389, 10.958], [3.447, 5.81, 8.962], [6.599, 8.182, 10.657], [9.353, 2.638, 14.13], [8.104, 3.951, 8.898], [0.556, 2.949, 8.889], [3.469, 4.04, 6.647], [0.636, 5.817, 11.642], [7.447, 10.14, 6.674], [5.689, -0.253, 15.141], [4.79, 3.64, 11.742], [2.854, -0.048, 12.28], [1.806, 4.791, 11.137], [2.101, 3.682, 16.356], [3.98, 4.497, 8.152], [5.157, 0.792, 7.505], [2.082, 5.372, 9.666], [8.212, 10.172, 11.308], [3.461, 0.803, 11.014], [7.414, 4.981, 6.61], [8.121, 8.785, 10.469], [9.212, 7.65, 10.912], [7.685, 5.898, 19.509], [10.014, 7.779, 15.808], [7.498, 0.629, 19.497], [4.077, 4.016, 18.22], [9.276, -0.504, 19.38], [2.338, 7.351, 16.273], [7.149, 9.942, 17.783], [4.249, 7.14, 18.196], [5.947, 4.745, 19.605], [7.765, 1.929, 17.905], [2.333, 8.886, 23.617], [5.925, 7.219, 19.975], [2.331, 2.202, 22.092], [2.192, 3.221, 18.296], [5.83, 7.451, 22.097], [9.434, 8.662, 17.851], [4.081, 6.047, 21.611], [5.757, 1.915, 19.679], [9.332, 8.882, 23.622], [7.581, 8.569, 21.804], [2.33, 0.826, 23.564], [9.4, 7.219, 19.984], [3.437, 2.13, 14.776], [4.083, -0.464, 23.189], [2.418, 8.358, 18.176], [9.338, 3.266, 18.406], [2.331, 6.076, 23.567], [0.581, 8.569, 21.801], [0.584, 6.048, 21.61], [7.665, 7.485, 18.194], [0.581, 3.319, 21.799], [5.831, 2.202, 22.092], [7.582, -0.465, 23.19], [2.329, 3.634, 23.618], [7.58, 6.049, 21.611], [2.214, 4.687, 19.716], [4.08, 0.798, 21.608], [7.582, 4.786, 23.19], [0.584, 0.797, 21.606], [9.332, 2.202, 22.091], [9.369, 4.64, 19.892], [5.833, 3.63, 23.621], [5.752, 9.812, 19.768], [4.081, 4.786, 23.192], [7.583, 0.798, 21.607], [7.352, 0.712, 16.161], [0.582, 4.785, 23.189], [9.332, 6.072, 23.564], [0.645, 0.486, 19.446], [4.082, 3.32, 21.804], [0.793, 9.62, 17.9], [9.332, 7.452, 22.096], [4.212, 9.614, 17.724], [4.085, 8.572, 21.8], [9.331, 0.822, 23.56], [7.774, 4.516, 17.942], [2.332, 7.452, 22.094], [4.046, 0.555, 19.402], [0.582, -0.464, 23.188], [0.455, 7.153, 17.958], [4.104, 5.627, 19.54], [9.215, 1.956, 19.995], [5.831, 8.88, 23.626], [4.719, 7.108, 14.354], [9.332, 3.632, 23.619], [2.396, 1.91, 19.944], [6.018, 3.456, 17.884], [9.243, 5.388, 15.73], [0.51, 5.885, 19.561], [5.832, 0.82, 23.559], [7.582, 3.32, 21.802], [5.829, 6.071, 23.567], [2.795, 6.805, 14.626], [6.075, 7.987, 16.429], [0.378, 4.642, 17.81], [0.348, 6.047, 16.255], [2.448, 9.866, 19.687], [2.272, 7.203, 19.872], [8.583, 4.004, 13.666], [5.721, 4.417, 16.101], [3.251, 1.421, 17.569], [2.913, -0.462, 14.932], [6.134, 8.305, 14.77], [8.576, 2.122, 15.447], [7.846, 8.931, 14.2], [2.146, 3.598, 14.689], [3.472, 4.998, 14.415], [5.378, 5.133, 14.545], [9.163, 10.08, 16.248], [7.025, 6.156, 14.368], [0.533, 9.81, 13.74], [4.037, 0.791, 15.894], [5.632, 1.768, 16.604], [5.835, 8.395, 18.373], [9.581, 9.138, 14.725], [0.481, 2.002, 18.134], [9.285, 6.511, 13.251]]}, "run_times": ["melt and quench of 2 cells with the learned potential PET-MAD, 64 runs (169 atoms): 2,321 to 8,262 s each on 4 vCPUs (AMD EPYC, Intel Xeon).", "r²SCAN relaxation, 128 runs (169 atoms): 108 to 1,834 s each on 16 vCPUs (AMD EPYC, Intel Xeon).", "HSE06 single point, 4 runs (169 atoms): 456 to 996 s each on 16 vCPUs (AMD EPYC, Intel Xeon)."]}